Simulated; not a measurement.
{"formula": "CaFe2Ti2(PO4)6", "space_group": "R3", "property": "surface energy and band edges", "of": {"face": "(1 0 -1 1)", "terminations": ["O, with PO3 at 0.96 Å and Ti at 1.79 Å beneath it as cut", "O, with 2 O at 0.94 Å, PO at 1.08 Å and Fe at 1.82 Å beneath it as cut"]}, "method": {"name": "r²SCAN on a slab, with HSE06 for the band edges that are marked so", "program": "dft"}, "notes": ["The cut isn't flat, but goes round some atoms.", "The cut breaks 4.7 Fe–O (1.85 to 1.93 Å) and 4.7 Ti–O (1.87 to 1.96 Å) bonds per nm², for the two new faces together.", "The slab's two sides differ, so its energy and stress are their means, and any pair of numbers is in the order of the terminations.", "In r²SCAN+U (U = 2.5 eV on Fe and 1.4 eV on Ti) the crystal has a gap of 0.49 eV. Here it's relaxed and cut without the U, which our slabs keep only for closed shells, or for magnets with a clear gap. The slab's d or f electrons may still have settled in other orbitals than the crystal's, which isn't checked directly.", "The slab is bare and stoichiometric. A learned potential (PET-OMat) chose its cut and starting positions, from which r²SCAN relaxed it, with its middle held.", "The remaining notes are on the crystal's structure and ground state.", "r²SCAN can choose the wrong magnetic order, or give one to a crystal that really has none."], "caution": "Some of these results are doubtful; see the notes after them.", "structure": {"cell": {"a": 8.219, "c": 22.167}, "sites": [["Ca", "3a", 0, 0, -0.0001], ["Fe", "3a", 0, 0, 0.1479], ["Fe", "3a", 0, 0, 0.6478], ["Ti", "3a", 0, 0, 0.3534], ["Ti", "3a", 0, 0, 0.8535], ["P", "9b", 0.0039, 0.2835, 0.7467], ["P", "9b", 0.0403, 0.661, 0.9181], ["O", "9b", 0.0261, 0.8125, 0.1921], ["O", "9b", -0.0333, 0.8005, 0.9131], ["O", "9b", 0.0859, 0.2135, 0.6957], ["O", "9b", 0.086, 0.2269, 0.3994], ["O", "9b", 0.1443, 0.4757, 0.4734], ["O", "9b", 0.1876, 0.7402, 0.9685], ["O", "9b", 0.206, 0.7499, 0.2666], ["O", "9b", 0.1454, 0.4924, 0.7495]], "relaxed_in": "r²SCAN", "starting_structure": "a calculated one from the Materials Project", "slab": {"atoms": 105, "thickness_A": 20.3, "surface_cell": {"a": 8.22, "b": 8.78, "gamma": 117.9}}}, "values": {"mean_surface_energy_J_per_m2": null, "ionisation_energy_eV": null, "electron_affinity_eV": null}, "ground_state": {"method": "r²SCAN", "program": "dft", "energy_above_hull_meV_per_atom": 34, "magnetic_order": "ferromagnetic"}, "notes_on_the_results": {"notes": ["The slab, or the cell that it's set against, may not have kept the crystal's state of spins and orbitals, since the slab has under a quarter of that cell's gap. So its figures are unreliable, and none is given as a value.", "The remaining notes are on the crystal's structure and ground state.", "The crystal's relaxation moved far from the starting structure.", "Without a U, the gap in r²SCAN of a compound with moments on an open d shell can be several times too narrow."], "on_the_method": {"known_error": "None applies, since it gives no value."}}, "run_times": {"this_property": ["The learned potential PET-OMat, first guess at the structure, which DFT may not use (35 atoms): 12 s on 4 vCPUs (Intel Xeon).", "The learned potential PET-OMat, screening and relaxations of candidate slabs, 7 runs: from 11 s (at most 96 atoms) to 26 min (at most 200 atoms, 12 faces) on 16 vCPUs (AMD EPYC), summing to 46 min.", "r²SCAN single point, 26 runs (spin-polarised): from 18 s (35 atoms, 36 k-points) to 38 min (105 atoms, 49 k-points, cell with vacuum) on 16 vCPUs, summing to 4.3 h.", "r²SCAN single point, 3 runs (175 atoms, 35 k-points, spin-polarised, cell with vacuum): 23 to 53 min each on 32 vCPUs (Intel Xeon), summing to 2.0 h.", "r²SCAN relaxation in a fixed cell, 10 runs (spin-polarised, cell with vacuum): from 82 s (70 atoms, 4 k-points, 8 steps) to 46 min (105 atoms, 25 k-points, 17 steps) on 16 vCPUs (Intel Xeon), summing to 2.1 h.", "r²SCAN relaxation in a fixed cell (175 atoms, 15 k-points, spin-polarised, cell with vacuum, 13 steps): 41 min on 32 vCPUs (Intel Xeon).", "r²SCAN single point with band energies, 3 runs (105 atoms, bands at 20 k-points, spin-polarised, cell with vacuum): from 11 min (16 k-points) to 39 min (49 k-points) on 16 vCPUs (Intel Xeon), summing to 80 min.", "r²SCAN single point with band energies (35 atoms, 16 k-points, bands at 1 k-point, spin-polarised): 38 s on 4 vCPUs (Intel Xeon).", "r²SCAN single point with band energies (175 atoms, 35 k-points, bands at 17 k-points, spin-polarised, cell with vacuum): 32 min on 32 vCPUs (Intel Xeon).", "HSE06 single point with band energies (35 atoms, 16 k-points, bands at 2 k-points, spin-polarised): 92 s on 16 vCPUs (Intel Xeon).", "HSE06 single point, 3 runs (spin-polarised, cell with vacuum): from 7.2 min (70 atoms, 4 k-points) to 29 min (105 atoms, 6 k-points) on 16 vCPUs (Intel Xeon), summing to 58 min.", "HSE06 single point, unfinished (70 atoms, 9 k-points, spin-polarised, cell with vacuum): 5.0 h on 32 vCPUs (Intel Xeon).", "Together these used 415 vCPU-hours.", "These runs were for 5 cuts of its faces together."]}}